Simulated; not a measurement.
{"material": "amorphous Ti₀.₇Sc₀.₃O₁.₁₃N₀.₄₈ on GaN", "family": "amorphous insulators on GaN and silicon carbide", "design": {"channel": "GaN", "host": "Ti", "guest": "Sc", "share": 0.3, "nitrogen": 0.3}, "what": "one cell of amorphous Ti₀.₇Sc₀.₃O₁.₁₃N₀.₄₈", "formula": "Sc12Ti29N20O46", "method": "Quenched from the melt with the learned potential PET-MAD, which also gave the vibrations, and relaxed with its cell in r²SCAN (our DFT code). The gap with vibrations is from one snapshot, so its difference from the gap at rest is noisy. A gap is at Γ. It passes over one filled level for every 20 anions, and up to as many empty ones that are spread over fewer than ten atoms. The optical permittivity is from r²SCAN in VASP.", "check_against_measurements": {"summary": "Barriers for holes were compared with 18 photoemission values from three groups, mostly of simple oxides on GaN. A change of insulator within one group's values was 0.63 eV off, against 1.03 eV for predicting no change, but among the metal oxides alone it was hardly better than predicting no change. Barriers for electrons failed the same check (1.6 eV off, no better than no change), and oxynitrides, the interface's own dipole and the other properties are unchecked.", "properties": {"barrier for holes": {"bar": "missed, with an error in a change of 0.63 eV, where 0.5 was allowed and predicting no change gives 1.03", "least_change_taken_as_resolved": "0.65 eV"}}, "failed": {"barrier for electrons": "an error in a change of 1.63 eV, against a bar of 0.50 and 1.60 for predicting no change"}}, "known_limit": "Against 12 measured cases on GaN and SiC, ten of this method's conduction edges were within about 0.8 eV, as often high as low. MgO's was about 3 eV too low, and that of an oxide of Al and Ti 1.5 eV too high. So a change in the barrier for electrons between insulators was no better than predicting none.", "caveats": ["By our own rule, a cell is partly crystallised if its cations' strongest Bragg peak is over half a perfect crystal's. Glassy ones have 0.15 to 0.4 of it, and some lie between.", "The hybrid's gaps of these glasses can miss those of real films by about 2 eV either way. Silica's is 9.9 eV against a measured 8.9 (Afanas'ev and Stesmans, 2000), and MgO's barriers on GaN are 2.3 eV for holes and 0.1 for electrons, against a measured 1.2 and 2.8 (Supardan and colleagues, 2019)."], "quench_ps": 14.7, "partly_crystallised": false, "gap_ev": {"r2scan": 2.383, "hse06": 3.326, "dielectric_dependent_pbe0": 3.348, "dielectric_dependent_pbe0_with_vibrations": 3.322}, "cations": {"Sc": {"anions_around": 6.333, "median_bond_angstrom": 2.157}, "Ti": {"anions_around": 5.552, "median_bond_angstrom": 1.974}}, "largest_force_left_ev_angstrom": 0.041, "structure_from_learned_potential": {"lattice_angstrom": [[10.803, 0.0, 0.0], [0.0, 10.803, 0.0], [0.0, 0.0, 10.803]], "sites_fractional": [["Sc", 0.0956, 0.1666, 0.7417], ["O", 0.4366, 0.939, 0.9294], ["O", 0.2509, 0.2437, 0.8404], ["Sc", 0.0866, 0.8661, 0.7298], ["Ti", 0.357, 0.8435, 0.8072], ["O", 0.0275, 0.3341, 0.8366], ["N", 0.7466, 0.3581, 0.715], ["Ti", 0.7747, 0.1983, 0.6183], ["O", 0.6538, 0.0628, 0.3561], ["O", 0.9819, 0.0152, 0.7728], ["O", 0.092, 0.8591, 0.1077], ["O", 0.4513, 0.9779, 0.2223], ["O", 0.9433, 0.7905, 0.8616], ["N", 0.1542, 0.1721, 0.5504], ["Ti", 0.3949, 0.1452, 0.2307], ["Sc", 0.3263, 0.5942, 0.6611], ["Ti", 0.9652, 0.3152, 0.9895], ["O", 0.3288, 0.4035, 0.6015], ["Sc", 0.32, 0.6203, 0.2155], ["Ti", 0.6331, 0.0314, 0.1695], ["O", 0.2274, 0.9877, 0.7975], ["Sc", 0.0036, 0.2791, 0.4652], ["Ti", 0.2658, 0.61, 0.9307], ["Ti", 0.827, 0.9673, 0.7127], ["O", 0.7123, 0.3728, 0.2777], ["O", 0.5022, 0.5939, 0.5909], ["O", 0.6677, 0.6152, 0.7895], ["Ti", 0.6449, 0.2801, 0.8555], ["N", 0.9444, 0.2365, 0.6443], ["O", 0.4401, 0.2356, 0.3909], ["N", 0.2046, 0.6439, 0.5143], ["N", 0.6047, 0.1856, 0.558], ["Ti", 0.8381, 0.0861, 0.0145], ["Ti", 0.02, 0.7377, 0.0064], ["O", 0.3696, 0.1866, 0.6387], ["Ti", 0.5933, 0.0124, 0.8614], ["O", 0.5225, 0.4151, 0.7858], ["N", 0.4305, 0.6906, 0.8364], ["N", 0.5555, 0.2097, 0.1761], ["Ti", 0.276, 0.7953, 0.4795], ["Sc", 0.1326, 0.1887, 0.1759], ["O", 0.9094, 0.8056, 0.6305], ["Sc", 0.5508, 0.5686, 0.9302], ["Ti", 0.7157, 0.298, 0.1301], ["Ti", 0.2865, 0.2736, 0.4845], ["Ti", 0.261, 0.8995, 0.1578], ["O", 0.5055, 0.9456, 0.7096], ["Ti", 0.8158, 0.7553, 0.4911], ["N", 0.911, 0.6905, 0.1389], ["N", 0.5078, 0.1728, 0.864], ["Ti", 0.6202, 0.2421, 0.3935], ["Ti", 0.0062, 0.5127, 0.1568], ["Sc", 0.02, 0.7837, 0.2796], ["O", 0.964, 0.4413, 0.3107], ["Ti", 0.1425, 0.0436, 0.4332], ["O", 0.1744, 0.3797, 0.4109], ["N", 0.4155, 0.7393, 0.3553], ["O", 0.199, 0.7484, 0.8291], ["O", 0.3836, 0.5231, 0.0398], ["O", 0.086, 0.3596, 0.1101], ["N", 0.7947, 0.1231, 0.1796], ["N", 0.4429, 0.4844, 0.2741], ["N", 0.7304, 0.1013, 0.7735], ["N", 0.7628, 0.6172, 0.5851], ["N", 0.6897, 0.9853, 0.0096], ["O", 0.6365, 0.4276, 0.4853], ["N", 0.7924, 0.2433, 0.9641], ["O", 0.1331, 0.6123, 0.2673], ["O", 0.6026, 0.3896, 0.0163], ["Ti", 0.4533, 0.3891, 0.1382], ["N", 0.2629, 0.0624, 0.1015], ["O", 0.8206, 0.0245, 0.5525], ["Ti", 0.6446, 0.4894, 0.6505], ["Ti", 0.3683, 0.3271, 0.7537], ["O", 0.8688, 0.4344, 0.079], ["O", 0.3195, 0.2856, 0.1494], ["O", 0.6376, 0.8162, 0.4913], ["O", 0.7132, 0.8463, 0.7677], ["O", 0.009, 0.1476, 0.0288], ["O", 0.2481, 0.1409, 0.3347], ["O", 0.3615, 0.7886, 0.6297], ["O", 0.6506, 0.8575, 0.2312], ["O", 0.81, 0.2373, 0.4386], ["O", 0.3159, 0.7574, 0.0857], ["O", 0.7114, 0.63, 0.3271], ["Sc", 0.3269, 0.0926, 0.923], ["Ti", 0.9245, 0.4031, 0.705], ["O", 0.9149, 0.5551, 0.802], ["N", 0.9736, 0.4601, 0.5483], ["Ti", 0.8307, 0.6859, 0.7563], ["N", 0.1139, 0.5934, 0.0174], ["Ti", 0.7348, 0.7147, 0.1787], ["O", 0.9447, 0.6651, 0.4127], ["Ti", 0.4818, 0.0731, 0.5904], ["Sc", 0.5395, 0.5804, 0.4014], ["Ti", 0.5233, 0.8738, 0.3648], ["Sc", 0.8132, 0.4871, 0.4129], ["N", 0.009, 0.1101, 0.342], ["O", 0.1459, 0.9053, 0.5489], ["O", 0.6439, 0.6522, 0.0632], ["O", 0.2748, 0.4885, 0.8117], ["Sc", 0.571, 0.7593, 0.6692], ["O", 0.4191, 0.9708, 0.4678], ["O", 0.8735, 0.885, 0.3535], ["Ti", 0.8406, 0.0565, 0.3641], ["Ti", 0.0863, 0.538, 0.4369], ["O", 0.1946, 0.8816, 0.323]]}, "structure_after_r2scan": {"lattice_angstrom": [[10.761, -0.174, 0.105], [-0.174, 10.763, -0.061], [0.105, -0.061, 10.878]], "sites_fractional": [["Sc", 0.0909, 0.1722, 0.7387], ["O", 0.4328, 0.9403, 0.9324], ["O", 0.2486, 0.2406, 0.8414], ["Sc", 0.0871, 0.8657, 0.7335], ["Ti", 0.3581, 0.8446, 0.8061], ["O", 0.0283, 0.3406, 0.8331], ["N", 0.742, 0.3579, 0.7108], ["Ti", 0.7689, 0.1983, 0.6167], ["O", 0.6516, 0.0569, 0.3522], ["O", 0.9819, 0.017, 0.7712], ["O", 0.0961, 0.8535, 0.1082], ["O", 0.4471, 0.9766, 0.2234], ["O", 0.9441, 0.7908, 0.8639], ["N", 0.1537, 0.1736, 0.549], ["Ti", 0.3973, 0.1462, 0.2309], ["Sc", 0.3163, 0.5993, 0.6653], ["Ti", 0.9727, 0.3167, 0.9877], ["O", 0.3155, 0.4095, 0.6041], ["Sc", 0.3252, 0.621, 0.2173], ["Ti", 0.6324, 0.0266, 0.1682], ["O", 0.2297, 0.9819, 0.7992], ["Sc", 0.0028, 0.2796, 0.464], ["Ti", 0.2657, 0.6166, 0.9371], ["Ti", 0.8267, 0.9714, 0.7069], ["O", 0.7175, 0.3676, 0.2788], ["O", 0.498, 0.5908, 0.5967], ["O", 0.6661, 0.6151, 0.7888], ["Ti", 0.6455, 0.2799, 0.8574], ["N", 0.9426, 0.2381, 0.642], ["O", 0.4428, 0.2396, 0.3891], ["N", 0.2025, 0.6463, 0.5154], ["N", 0.6037, 0.1774, 0.5503], ["Ti", 0.8412, 0.0865, 0.0172], ["Ti", 0.0145, 0.7362, 0.0088], ["O", 0.3727, 0.1976, 0.6383], ["Ti", 0.5925, 0.0107, 0.8656], ["O", 0.5201, 0.4096, 0.788], ["N", 0.4325, 0.6947, 0.8377], ["N", 0.5602, 0.207, 0.1773], ["Ti", 0.2768, 0.7996, 0.4819], ["Sc", 0.1356, 0.1903, 0.1775], ["O", 0.913, 0.8077, 0.6309], ["Sc", 0.5481, 0.5689, 0.9279], ["Ti", 0.72, 0.3005, 0.1256], ["Ti", 0.2867, 0.2763, 0.484], ["Ti", 0.27, 0.8992, 0.1603], ["O", 0.5056, 0.9448, 0.7139], ["Ti", 0.8206, 0.7582, 0.4911], ["N", 0.9092, 0.6865, 0.1419], ["N", 0.5128, 0.1677, 0.877], ["Ti", 0.6214, 0.2394, 0.3861], ["Ti", 0.0125, 0.5111, 0.1583], ["Sc", 0.0224, 0.7844, 0.2782], ["O", 0.9662, 0.4397, 0.3121], ["Ti", 0.1411, 0.0435, 0.4329], ["O", 0.1756, 0.3811, 0.4102], ["N", 0.4156, 0.7399, 0.3557], ["O", 0.1998, 0.7405, 0.8233], ["O", 0.3832, 0.522, 0.0412], ["O", 0.0924, 0.3612, 0.109], ["N", 0.7964, 0.1221, 0.1793], ["N", 0.4478, 0.4858, 0.2721], ["N", 0.7265, 0.1029, 0.7669], ["N", 0.758, 0.6213, 0.5839], ["N", 0.6909, 0.9834, 0.0084], ["O", 0.6344, 0.4274, 0.4849], ["N", 0.795, 0.2406, 0.9624], ["O", 0.1349, 0.6132, 0.2664], ["O", 0.6066, 0.3885, 0.0156], ["Ti", 0.4559, 0.3925, 0.1355], ["N", 0.2612, 0.0598, 0.1042], ["O", 0.8229, 0.0224, 0.5472], ["Ti", 0.6414, 0.489, 0.6493], ["Ti", 0.3577, 0.3396, 0.754], ["O", 0.8731, 0.4277, 0.0824], ["O", 0.3232, 0.2812, 0.1476], ["O", 0.6348, 0.8127, 0.4905], ["O", 0.7149, 0.8478, 0.7657], ["O", 0.0136, 0.1499, 0.0259], ["O", 0.2491, 0.1426, 0.337], ["O", 0.3626, 0.7878, 0.6295], ["O", 0.6471, 0.855, 0.2286], ["O", 0.81, 0.2326, 0.4362], ["O", 0.3149, 0.7513, 0.0836], ["O", 0.7093, 0.627, 0.3266], ["Sc", 0.3246, 0.0936, 0.9244], ["Ti", 0.9221, 0.4048, 0.7038], ["O", 0.9103, 0.558, 0.7983], ["N", 0.9704, 0.462, 0.5474], ["Ti", 0.8301, 0.6885, 0.7546], ["N", 0.1089, 0.5933, 0.0156], ["Ti", 0.7325, 0.7115, 0.1804], ["O", 0.9444, 0.6654, 0.4134], ["Ti", 0.4768, 0.0739, 0.5979], ["Sc", 0.5376, 0.5824, 0.4074], ["Ti", 0.527, 0.8758, 0.3692], ["Sc", 0.8122, 0.4879, 0.4092], ["N", 0.01, 0.1087, 0.3395], ["O", 0.1487, 0.9075, 0.5503], ["O", 0.6434, 0.6478, 0.064], ["O", 0.2768, 0.4903, 0.8174], ["Sc", 0.5704, 0.7581, 0.6701], ["O", 0.4183, 0.9713, 0.4713], ["O", 0.8719, 0.8813, 0.3507], ["Ti", 0.8398, 0.0557, 0.3633], ["Ti", 0.0873, 0.5386, 0.4361], ["O", 0.1963, 0.882, 0.3231]]}, "run_times": ["r²SCAN and HSE06 on the channel's crystal in our DFT code (4 atoms): 11 s on 16 vCPUs (Intel Xeon).", "melt, quench and vibrations of the glass with PET-MAD, 6 runs (107 atoms): 2,523 to 2,847 s each on 4 vCPUs (AMD EPYC).", "r²SCAN relaxation of the glass in our DFT code, 6 runs (107 atoms): 175 to 436 s each on 16 vCPUs (AMD EPYC).", "levels of the glass in our DFT code, once with HSE06 and twice with dielectric-dependent PBE0, 6 runs (107 atoms): 275 to 639 s each on 16 vCPUs (AMD EPYC, Intel Xeon).", "melt and quench of the insulator on the channel with PET-MAD, 10 runs (288 atoms): 622 to 2,831 s each on 16 vCPUs (AMD EPYC, Intel Xeon).", "r²SCAN relaxation of the stack in our DFT code, 10 runs (378 atoms): 328 to 604 s each on 16 vCPUs (AMD EPYC)."]}